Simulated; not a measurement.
{"formula": "YCo2Ge2", "space_group": "I4/mmm", "property": "plasma frequency and Fermi velocity", "method": {"name": "r²SCAN", "program": "The DFT code and BoltzTraP2 26.3.1", "known_error": "In our tests on 28 metals, its plasma frequencies missed the measured ones by 13% in the median and were mostly too high, most of all in the magnets Fe and FeSn, at 1.7 and 2.6 times the measured."}, "notes": ["BoltzTraP2 interpolated the bands from 558 irreducible k-points. The sums over the Fermi surface are at 300 K, without spin–orbit coupling, averaged over magnetic domains. The plasma frequency is Drude's, unscreened. All electrons are taken to have one mean free path λ, which isn't calculated. Correlations that make electrons heavier are left out.", "These are the figures of the magnetic order that is given, and can change much with that order.", "The remaining notes are on the crystal's structure and ground state.", "r²SCAN can give a metal moments that are too large, or that the real one lacks, and can choose the wrong order."], "caution": "The crystal's structure or ground state is in some doubt; see the notes after the results.", "structure": {"cell": {"a": 4.003, "c": 9.854}, "sites": [["Y", "2a", 0, 0, 0], ["Co", "4d", 0, 0.5, 0.25], ["Ge", "4e", 0, 0, 0.3693]], "relaxed_in": "r²SCAN", "starting_structure": "a calculated one from the Materials Project"}, "values": {"plasma_frequency_eV": 3.47, "rms_fermi_velocity_1e5_m_per_s": 3.88, "resistivity_times_mean_free_path_1e-16_ohm_m2": 16.7, "lowest_plasma_frequency_eV": 3.12, "highest_plasma_frequency_eV": 4.08, "resistivity_times_mean_free_path_along_best_axis_1e-16_ohm_m2": 12.8, "resistivity_times_mean_free_path_along_worst_axis_1e-16_ohm_m2": 19.7}, "ground_state": {"method": "r²SCAN", "program": "dft", "energy_above_hull_meV_per_atom": 0, "magnetic_order": "antiferromagnetic"}, "notes_on_the_results": {"notes": ["The plasma frequency is 3.12 eV in the ab plane and 4.08 along c, with a root mean square of 3.47.", "The resistivity times λ is 19.7 × 10⁻¹⁶ Ω m² in the ab plane and 12.8 along c, with a harmonic mean of 16.7.", "The remaining notes are on the crystal's structure and ground state.", "In its magnetic order, a distortion strains the crystal by up to 1.1%, which is averaged out in the structure that is given."]}, "run_times": {"this_property": ["r²SCAN single point with band energies, 5 runs (10 atoms, 600 k-points, spin-polarised): from 61 s (bands at 98 k-points) to 2.1 min (bands at 558 k-points) on 16 vCPUs (Intel Xeon), summing to 8.0 min.", "BoltzTraP2, band interpolation and Boltzmann transport, 3 runs (10 atoms): from 5 s (12 bands, 98 irreducible k-points) to 7 s (12 bands, 558 irreducible k-points) on 4 vCPUs (AMD EPYC), summing to 17 s.", "Together these used 2.1 vCPU-hours."]}}